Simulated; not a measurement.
{"molecule": "HfF4(SMe2)", "what": "The cross section and rate for the ionisation of (dimethyl sulfide)tetrafluorohafnium by electrons, with its polarisability, in the gas", "formula": "C2H6F4HfS", "ligands": {"SMe2": "dimethyl sulfide"}, "about": "Each species is calculated as one molecule in vacuum, in its lowest form found. Molecules are chosen to fill series, and some have never been made.", "series": ["The ions of MF4(SMe2), in the gas", "The ions of Hf(SMe2)X4, in the gas", "The ions of HfF4L (L neutral), in the gas"], "method": {"structure": "The lowest form found of the neutral, a singlet, from starts that the learned potential OrbMol-v2 proposed. It was relaxed in ωB97X-D3(BJ), in PySCF.", "cross_section": "The binary-encounter-Bethe (BEB) model of Kim and Rudd (Phys. Rev. A 50, 3954), a formula with no fitted constant, on the binding and kinetic energies of Hartree–Fock orbitals from PySCF 2.15.1. Those are in def2-TZVP. The level with the largest share (96%) of the orbital that ωB97X-D3(BJ)'s ion lacks is moved to ωB97M-V's vertical ionisation energy, as is any that lies above that, and the others keep Hartree–Fock's energies, which are often too deep. The rates depend strongly on those levels, so they're rougher than the peak. It's the total over all the ions that a collision gives, but leaves out excitation followed by autoionisation. Orbitals of like energies are listed together. Atoms beyond Ne have that basis uncontracted, and SBKJC core potentials, after Huo and Kim (Chem. Phys. Lett. 319, 576). Ionisation from those cores is left out.", "on_G₀W₀'s_levels": "The same sum, on ωB97X-D3(BJ)'s orbitals in that basis, with their binding energies from PySCF's G₀W₀ (density-fitted, by analytic continuation), and with no level moved. Each estimates a band of the photoelectron spectrum, without spin–orbit coupling, though beyond about 20 eV a real band often breaks up into satellites. Levels that DFT puts deeper than 40 eV only keep DFT's energies, and are marked so. A level's make-up is Löwdin's, in the free atoms' orbitals.", "dipole_and_polarisability": "ωB97M-V without its VV10 term, in PySCF, with all electrons in x2c-TZVPPall and diffuse functions. The polarisability is the electronic part alone, from the dipole in small static fields."}, "checks_against_measurements": ["On 1 measured peak cross section of a transition metal's compound, BEB on Hartree–Fock's levels is off by 0.30 Å² (2.0%), but that is too few to judge. BEB on G₀W₀'s levels is off by 9.7%.", "The rates, and the cross sections away from the peak, aren't checked.", "On 23 measured first photoelectron bands of transition metals' compounds (mostly closed shells), G₀W₀ is off by a mean of 0.25 eV (2.6%) and at most 0.7 eV, which passes the limit of 5% that was set beforehand. Their deeper levels aren't checked.", "On 16 measured polarisabilities (of hydrides, halides, three metallocenes and OsO4), ωB97M-V is off by a mean of 0.31 Å³ (3.6%), which passes the limit of 6% that was set beforehand, as do its trends. It had no case like this one, so this counts as unchecked."], "vertical_ionisation_energy_eV": {"ωB97M-V": 10.32, "PBE0-D3(BJ)": 10.15, "r²SCAN-D4": 9.95, "B2GP-PLYP-D3(BJ)": 10.3}, "Hartree–Fock_orbitals_[binding_eV,kinetic_eV,electrons]": [[11.2, 25.0, 2, "moved to the ionisation energy"], [13.3, 28.1, 2], [14.7, 29.5, 2], [16.3, 35.9, 2], [16.3, 72.2, 2], [16.4, 80.6, 2], [16.7, 54.0, 2], [16.8, 77.5, 4], [16.9, 70.0, 4], [17.2, 53.1, 2], [17.3, 65.9, 2], [17.7, 70.1, 2], [18.0, 55.6, 4], [18.1, 76.1, 6], [23.2, 25.6, 2], [26.9, 34.0, 2], [30.4, 21.8, 2], [40.6, 101.2, 6], [41.9, 104.9, 2], [47.4, 49.3, 6], [83.2, 33.2, 2], [307.1, 435.9, 4], [714.5, 1013.4, 8]], "BEB_cross_section_Å²": {"12 eV": 0.24, "15 eV": 0.785, "20 eV": 2.99, "30 eV": 7.79, "50 eV": 12.6, "70 eV": 14.4, "100 eV": 14.9, "200 eV": 12.9, "500 eV": 8.15, "1000 eV": 5.1}, "its_peak": {"eV": 96, "Å²": 14.9}, "BEB_rate_coefficient_for_Maxwellian_electrons_m³_per_s": {"kT = 2 eV": {"value": 1.4e-16, "with_the_methods'_highest_and_lowest_ionisation_energies": [1.4e-16, 1.7e-16]}, "kT = 3 eV": {"value": 1.4e-15, "with_the_methods'_highest_and_lowest_ionisation_energies": [1.4e-15, 1.5e-15]}, "kT = 5 eV": {"value": 1.1e-14, "with_the_methods'_highest_and_lowest_ionisation_energies": [1.1e-14, 1.2e-14]}, "kT = 10 eV": {"value": 7.5e-14, "with_the_methods'_highest_and_lowest_ionisation_energies": [7.5e-14, 7.7e-14]}}, "on_G₀W₀'s_levels": {"G₀W₀_levels_[binding_eV,kinetic_eV,electrons,make-up]": [[10.6, 27.5, 2, "76% S 3p"], [12.6, 33.4, 2, "47% S 3p, 20% C 2p"], [14.0, 39.2, 2, "47% C 2p"], [14.1, 82.2, 4, "93% F 2p"], [14.5, 81.4, 8, "93% F 2p"], [15.1, 61.7, 2, "60% F 2p"], [15.2, 73.2, 4, "78% F 2p"], [15.4, 51.6, 2, "40% F 2p, 32% C 2p"], [15.7, 62.8, 2, "62% F 2p"], [15.7, 79.7, 4, "88% F 2p"], [15.9, 32.5, 2, "46% C 2p, 21% H 1s"], [16.5, 27.5, 4, "50% C 2p, 24% H 1s"], [20.8, 26.8, 2, "29% S 3s, 24% H 1s"], [23.9, 34.9, 2, "53% C 2s, 34% H 1s"], [26.0, 21.6, 2, "38% S 3s, 31% C 2s"], [35.3, 106.8, 6, "87% F 2s"], [36.0, 106.0, 2, "89% F 2s"], [42.6, 44.8, 6, "91% Hf 5p", "DFT's"], [74.4, 33.6, 2, "98% Hf 5s", "DFT's"], [281.1, 435.5, 4, "99% C 1s", "DFT's"], [673.0, 1012.9, 8, "100% F 1s", "DFT's"]], "BEB_cross_section_Å²": {"12 eV": 0.181, "15 eV": 0.89, "20 eV": 4.31, "30 eV": 9.95, "50 eV": 15.3, "70 eV": 17.1, "100 eV": 17.5, "200 eV": 14.9, "500 eV": 9.32, "1000 eV": 5.8}, "its_peak": {"eV": 92, "Å²": 17.5}, "BEB_rate_coefficient_for_Maxwellian_electrons_m³_per_s": {"kT = 2 eV": 1.6e-16, "kT = 3 eV": 1.8e-15, "kT = 5 eV": 1.5e-14, "kT = 10 eV": 9.6e-14}, "agreement": "Its first level, at 10.58 eV, is 3% above ωB97M-V's vertical ionisation energy. Its peak is 18% above that on Hartree–Fock's levels, and its rate at kT = 3 eV is 28% above theirs."}, "in_ωB97M-V": {"dipole_moment_D": 5.29, "mean_polarisability_Å³": 12.2}, "atoms_in_ωB97X-D3(BJ)_Å": "Hf 0.000 0.000 0.000; F 0.684 0.251 1.783; F -1.582 0.929 -0.591; F -0.696 -1.780 0.161; F 1.340 -0.274 -1.359; C 2.711 2.331 0.025; S 0.943 2.590 -0.157; C 0.812 2.900 -1.921; H 3.053 1.539 -0.655; H 2.882 2.024 1.066; H 3.250 3.268 -0.173; H -0.260 2.966 -2.153; H 1.300 3.852 -2.172; H 1.262 2.074 -2.488", "run_times": ["ωB97X-D3(BJ) relaxations of a neutral species, with its vibrations, and its single points in four functionals and with spin–orbit coupling, and its ions at that structure, its Hartree–Fock orbitals and its dipole in small fields, in PySCF (14 atoms): 786 s on 8 vCPUs (AMD EPYC).", "ωB97X-D3(BJ) single points of a neutral and its cation, with the neutral's Hartree–Fock orbitals and G0W0 levels, in PySCF (14 atoms): 225 s on 8 vCPUs (AMD EPYC)."]}